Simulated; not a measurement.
{"formula": "FeAs2", "space_group": "Pnnm", "property": "phonon spectrum", "method": {"name": "harmonic phonons by finite displacements in r²SCAN", "program": "The DFT code for the forces and phonopy 4.13 for the interpolation, with our own scripts for the force constants and sums", "known_error": "In our tests of r²SCAN on insulators without moments, the highest optical frequency at Γ, without any longitudinal shift, was typically 1.3% from the measured one (91 crystals) and the entropy at 298 K 1.2% (62), with nine in ten within about 6 and 4%, but one soft polar mode was 30% too low."}, "notes": ["The force constants are from frozen waves at 10 distinct wavevectors, on a superlattice that is at least 11 Å across.", "The LO–TO splitting is from Born charges and ε∞ found by perturbation theory with r²SCAN.", "The optical frequencies at Γ are without the shift of the longitudinal modes.", "The sums over the modes are given whether or not the crystal survives to each temperature, and leave out anharmonicity and thermal expansion.", "An instability between the calculated wavevectors could be missed, as could a weak one to a uniform strain.", "The Debye temperature is that of a Debye spectrum with the same mean frequency, and can lie far from the usual one, which rests on the sound waves.", "The dispersion's lines are in the reciprocal axes of the conventional cell, and run from Γ up to the wave that doubles the primitive cell. A point with * is interpolated, which is least sure for the lowest branches, and can make a real mode imaginary. At ζ = 0 the longitudinal modes have their shift for that direction.", "Wavevectors q are in the reciprocal axes of the conventional cell."], "values": {"has_imaginary_modes": false, "highest_frequency_cm-1": 372, "optical_frequencies_at_gamma_cm-1": [135, 147, 154, 169, 196, 239, 240, 240, 247, 266, 276, 280, 284, 314, 338], "highest_longitudinal_frequency_at_gamma_cm-1": 372, "frequencies_at_zone_boundary_cm-1": {"q = (0, 1/2, 0)": [89, 89, 116, 116, 151, 151, 175, 175, 207, 207, 239, 239, 271, 271, 308, 308, 338, 338], "q = (1/2, 0, 1/2)": [110, 110, 167, 167, 218, 218, 231, 231, 244, 244, 262, 262, 281, 281, 300, 300, 328, 328], "q = (1/2, 0, 0)": [118, 118, 130, 130, 143, 143, 182, 182, 191, 191, 239, 239, 274, 274, 304, 304, 357, 357], "q = (1/2, 1/2, 0)": [124, 124, 138, 138, 148, 148, 151, 151, 231, 231, 237, 237, 257, 257, 304, 304, 349, 349], "q = (0, 0, 1/2)": [127, 127, 206, 206, 210, 210, 223, 223, 237, 237, 251, 251, 279, 279, 304, 304, 336, 336], "q = (0, 1/2, 1/2)": [142, 142, 197, 197, 220, 220, 221, 221, 240, 240, 245, 245, 285, 285, 300, 300, 340, 340], "q = (1/2, 1/2, 1/2)": [143, 143, 162, 162, 206, 206, 214, 214, 255, 255, 260, 260, 292, 292, 297, 297, 332, 332]}, "dispersion_cm-1": {"(ζ, 0, 0)": {"ζ = 0": [0, 0, 0, 135, 147, 154, 169, 200, 239, 240, 240, 247, 266, 276, 280, 284, 338, 372], "ζ = 1/8*": [33, 37, 52, 135, 147, 153, 169, 192, 231, 239, 240, 251, 261, 281, 283, 286, 340, 371], "ζ = 1/4*": [65, 72, 101, 137, 146, 148, 171, 177, 214, 238, 240, 245, 261, 279, 293, 294, 345, 367], "ζ = 3/8*": [94, 104, 134, 139, 142, 144, 164, 175, 197, 221, 238, 240, 269, 277, 301, 302, 351, 363], "ζ = 1/2": [118, 118, 130, 130, 143, 143, 182, 182, 191, 191, 239, 239, 274, 274, 304, 304, 357, 357]}, "(0, ζ, 0)": {"ζ = 0": [0, 0, 0, 135, 147, 154, 173, 196, 239, 240, 240, 247, 276, 279, 280, 284, 314, 365], "ζ = 1/8*": [23, 33, 48, 131, 147, 154, 168, 195, 234, 240, 240, 249, 261, 282, 284, 294, 315, 363], "ζ = 1/4*": [46, 64, 93, 122, 149, 153, 157, 194, 224, 239, 239, 240, 256, 280, 294, 304, 320, 357], "ζ = 3/8*": [68, 92, 108, 127, 149, 150, 152, 192, 213, 217, 239, 239, 264, 276, 303, 309, 328, 349], "ζ = 1/2": [89, 89, 116, 116, 151, 151, 175, 175, 207, 207, 239, 239, 271, 271, 308, 308, 338, 338]}, "(0, 0, ζ)": {"ζ = 0": [0, 0, 0, 135, 147, 154, 169, 196, 239, 240, 247, 266, 276, 280, 284, 314, 338, 349], "ζ = 1/8*": [47, 63, 86, 154, 162, 170, 174, 194, 239, 247, 252, 270, 278, 278, 285, 309, 331, 350], "ζ = 1/4*": [85, 113, 154, 182, 185, 188, 196, 198, 238, 246, 258, 270, 278, 282, 300, 302, 316, 349], "ζ = 3/8*": [111, 134, 192, 200, 201, 206, 211, 213, 238, 247, 248, 260, 281, 281, 301, 305, 324, 344], "ζ = 1/2": [127, 127, 206, 206, 210, 210, 223, 223, 237, 237, 251, 251, 279, 279, 304, 304, 336, 336]}}, "density_of_states": {"bin_width_cm-1": 20, "percent_of_modes": [0, 0, 0, 1, 1, 4, 6, 7, 8, 9, 8, 6, 13, 6, 11, 8, 7, 3, 0]}, "mean_frequency_cm-1": 229, "mean_frequency_by_element_cm-1": {"Fe": 273, "As": 207}, "debye_temperature_of_the_mean_frequency_K": 439, "widest_gap_cm-1": 0, "zero_point_energy_meV_per_atom": 42.5, "vibrational_free_energy_meV_per_atom": {"50 K": 42, "100 K": 41, "200 K": 29, "298 K": 8, "600 K": -100, "1000 K": -300}, "vibrational_entropy_J_per_K_mol_atoms": {"50 K": 1.0, "100 K": 5.7, "200 K": 16.7, "298 K": 25.2, "600 K": 41.6, "1000 K": 54.2}, "isochoric_heat_capacity_J_per_K_mol_atoms": {"50 K": 3.0, "100 K": 11.4, "200 K": 19.8, "298 K": 22.4, "600 K": 24.3, "1000 K": 24.7}, "isochoric_specific_heat_at_298_K_J_per_g_K": 0.327, "mean_on_site_force_constant_N_per_m": {"Fe": 258, "As": 205}, "rms_displacement_along_one_axis_at_298_K_Å": {"Fe": 0.053, "As": 0.059}, "rms_displacement_along_one_axis_at_0_K_Å": {"Fe": 0.035, "As": 0.035}, "rms_displacement_by_axis_at_298_K_Å": {"Fe": {"a": 0.054, "b": 0.053, "c": 0.053}, "As": {"a": 0.056, "b": 0.058, "c": 0.062}}}, "measured": ["The measured standard entropy is 26.7 J/(K·mol of atoms), at 298 K (assessed by Robie and Hemingway, U.S. Geological Survey Bulletin 2131, 1995).", "A measured entropy includes any share of the spins and of the conduction electrons, and what expansion adds, which a value at a fixed volume leaves out.", "Measured: Debye temperature 510 K (single crystal, calorimetric, specific heat).", "Measured: heat capacity 74.1 J/(mol K) (323 K).", "Measured: heat capacity 17.8 cal/(mol K) (283 to 373 K).", "Measured: heat capacity 70.83 J/(mol K) (loellingite, 298 K).", "Measured: standard entropy 80.1 J/(mol K) (298.15 K, evaluated compilation).", "Measured: standard entropy 80.06 J/(mol K), or 26.69 J/(K·mol of atoms) (loellingite, 298 K)."], "structure": {"cell": {"a": 5.25, "b": 5.966, "c": 2.873}, "sites": [["Fe", "2a", 0, 0, 0], ["As", "4g", 0.1787, 0.363, 0]], "relaxed_in": "r²SCAN", "starting_structure": "a measured one from the Crystallography Open Database"}, "ground_state": {"method": "r²SCAN", "program": "dft", "energy_above_hull_meV_per_atom": 0, "magnetic_order": "none"}, "notes_on_the_results": {"notes": ["The zone's boundary is listed only where a wave doubles the cell. The softest mode there has 82% of its kinetic energy on As and 18% on Fe, and moves the atoms mostly along c. As moves furthest.", "The spectrum has no gap wider than 6 cm⁻¹.", "The remaining notes are on the crystal's structure and ground state.", "At its size, the gap in r²SCAN is typically 20 to 40% too narrow, by our tests, and can be under half the real one."]}, "run_times": {"this_property": ["r²SCAN single point, 9 runs (6 atoms, 576 k-points): 14 to 37 s each on 4 vCPUs (AMD EPYC), summing to 4.9 min.", "r²SCAN single point, 22 runs (12 atoms, 288 k-points): 22 to 41 s each on 16 vCPUs (AMD EPYC), summing to 10 min.", "r²SCAN single point, 10 runs (24 atoms, 144 k-points): 35 s to 1.7 min each on 16 vCPUs, summing to 12 min.", "r²SCAN DFPT permittivity and Born charges with their ground state (6 atoms, 440 k-points, further k-points of its own for the field's response): 27 s on 16 vCPUs (AMD EPYC).", "phonopy, phonon spectrum and thermal properties from given force constants (6 atoms): 2 s on 4 vCPUs (AMD EPYC).", "phonopy, phonon density of states from given force constants (6 atoms): 1 s on 4 vCPUs (AMD EPYC).", "phonopy, phonon dispersion from given force constants (6 atoms): 2 s on 4 vCPUs (AMD EPYC).", "Together these used 6.4 vCPU-hours."]}}